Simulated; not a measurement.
{"formula": "SrTe3O8", "space_group": "P4_2/m", "property": "elastic stiffness", "method": {"name": "r²SCAN, from the stresses under strains of about 1% with the atoms relaxed, at 0 K", "program": "dft", "known_error": "In our tests of r²SCAN on semiconductors and insulators without moments, the bulk modulus was typically 6% from the measured one (167 crystals), and the shear modulus 4%, mostly too high (57)."}, "notes": ["The constants are the independent ones, in Voigt's notation, with x along a and y in the plane of a and b.", "The first three moduli are a polycrystal's, as Hill's means of Reuss's and Voigt's bounds, and they give the sound speeds and the Debye temperature. The hydrostatic bulk modulus is a single crystal's, in the limit of zero pressure. The minimum conductivity is Cahill's estimate of what vibrations alone would carry in the same solid fully disordered, at high temperature, and isn't the crystal's.", "An elastically stable crystal can still have unstable vibrations.", "The values leave out spin–orbit coupling.", "The remaining notes are on the crystal's structure and ground state.", "The gap in r²SCAN is typically 20 to 30% too narrow, by our tests."], "caution": "Some of these results are doubtful; see the notes after them.", "structure": {"cell": {"a": 6.87, "c": 6.776}, "sites": [["Sr", "2e", 0, 0, 0.25], ["Te", "2c", 0, 0.5, 0], ["Te", "4j", 0.436, 0.2169, 0], ["O", "4j", 0.119, 0.2453, 0], ["O", "4j", 0.3231, 0.9541, 0], ["O", "8k", 0.1852, 0.5901, 0.1947]], "relaxed_in": "r²SCAN", "starting_structure": "a measured one from the Crystallography Open Database"}, "values": {"bulk_modulus_GPa": 97.3, "shear_modulus_GPa": 29.9, "young_modulus_GPa": 81.4, "poisson_ratio": 0.36, "elastically_stable": true, "elastic_constants_GPa": {"C11": 133, "C12": 79.2, "C13": 37.0, "C33": 341, "C44": 6.8, "C66": 65.0, "C16": -8.0}, "density_g_per_cm3": 6.21, "hydrostatic_bulk_modulus_GPa": 93.2, "bulk_modulus_bounds_GPa": [93.2, 101], "shear_modulus_bounds_GPa": [13.9, 45.9], "universal_anisotropy_index": 12, "bulk_over_shear_modulus": 3.25, "young_moduli_along_x_y_z_GPa": [82.4, 82.4, 328], "linear_compressibilities_along_x_y_z_per_TPa": [4.37, 4.37, 1.99], "longitudinal_sound_speed_km_per_s": 4.7, "transverse_sound_speed_km_per_s": 2.19, "mean_sound_speed_km_per_s": 2.47, "debye_temperature_K": 310, "minimum_lattice_thermal_conductivity_W_per_m_K": 0.9}, "ground_state": {"method": "r²SCAN", "program": "dft", "energy_above_hull_meV_per_atom": 0, "magnetic_order": "none"}, "notes_on_the_results": {"notes": ["The crystal is so anisotropic that its polycrystal's shear modulus, and what follows from that, is only a rough guide."]}, "run_times": {"this_property": ["r²SCAN relaxation in a fixed cell for the elastic constants, 2 runs (24 atoms, 54 k-points, 6 steps): 66 s to 1.7 min each on 4 vCPUs (Intel Xeon).", "r²SCAN relaxation in a fixed cell for the elastic constants, 2 runs (24 atoms, 54 k-points): 16 s (3 steps) and 62 s (7 steps) on 16 vCPUs (Intel Xeon).", "r²SCAN relaxation in a fixed cell for the elastic constants (24 atoms, 54 k-points, 7 steps): 5 s on one H100 GPU.", "Together these used 32 vCPU-minutes and 5 s of an H100."]}}